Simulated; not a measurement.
{"formula": "Tl3PmY2S6", "space_group": "C2/m", "property": "orbital make-up of the electronic states", "method": {"name": "r²SCAN+rVV10, with Löwdin's projections of the states", "program": "our DFT code", "known_error": "In our tests on 61 crystals, our DFT code and VASP agreed within 0.05 eV on a centre and 1 point on a share nine times in ten, but another choice of orbitals often changes a share by 10 to 60% of itself, and typically moves a centre by 0.1 eV, or by 0.3 for an early metal's d and 0.7 for a metal's p."}, "notes": ["Our DFT code projects the states on free atoms' orbitals, made orthogonal by Löwdin's method, and our own script averages over energy, so counts and shares are approximate.", "A shell's centre is the mean energy of the middle 80% of its filled states, over all its element's atoms, and its marks are the means around their 10% and 90% points. Its count includes its share of the bonds, so a formally empty shell has one too.", "Energies are from the valence-band top, and states are counted down to −17 eV. A shell may have gaps between its marks, so its centre is a mean and needn't be a level. Weight in a distant band can pull a mark far out, and the centre too.", "The shares of the highest filled and the lowest empty state are means over any states that are degenerate with them. Those within 0.3 eV can differ, since a flatter band nearby can outweigh that state.", "The rest of the states lies in shells that aren't named, such as most elements' outer s, or in no orbital, as between the atoms. Most metals' empty p shells aren't projected on, so their neighbours' counts and shares take in part of that weight.", "The d shells of Pm and Y are wide enough to take in part of the neighbours' states, so their weight in the filled states can be too high.", "These states are calculated without spin–orbit coupling, which would split Tl 6p.", "The remaining notes are on the crystal's structure and ground state.", "Pm is calculated as trivalent, with its 4f electrons held in the core, so their moment and levels are left out. Its PAW file is pslibrary's, regenerated with an added f projector that was set by agreement with VASP.", "The gap in r²SCAN+rVV10 is typically 20 to 30% too narrow, by our tests.", "With spin–orbit coupling a gap in r²SCAN+rVV10 is usually too narrow, so it needn't be nearer the real one than the gap without.", "The ground state's values with spin–orbit coupling are our DFT code's without it, plus the changes that VASP finds in r²SCAN, since our DFT code can't add it with our PAW files that hold 4f electrons in the core."], "caution": "The crystal's structure or ground state is in some doubt; see the notes after the results.", "values": {"filled_shells": {"Tl 6s": {"electrons_per_atom": 1.9, "centre_eV": -4.56, "lower_mark_eV": -6.2, "upper_mark_eV": -1.3}, "Tl 6p": {"electrons_per_atom": 0.9, "centre_eV": null, "lower_mark_eV": null, "upper_mark_eV": -2.2}, "Pm 5d": {"electrons_per_atom": 1.8, "centre_eV": null, "lower_mark_eV": null, "upper_mark_eV": -1.7}, "Y 4d": {"electrons_per_atom": 1.7, "centre_eV": null, "lower_mark_eV": null, "upper_mark_eV": -1.7}, "S 3p": {"electrons_per_atom": 4.7, "centre_eV": -2.55, "lower_mark_eV": -4.1, "upper_mark_eV": -1.4}}, "shares_within_0.3_eV_of_the_valence_band_top_percent": {"S 3p": 76, "Tl 6s": 20, "Y 4d": 1, "Tl 6p": 1, "the rest": 2}, "shares_within_0.3_eV_of_the_conduction_band_bottom_percent": {"Y 4d": 29, "Tl 6p": 26, "Pm 5d": 20, "S 3p": 12, "Tl 6s": 1, "the rest": 12}, "shares_of_the_highest_filled_state_percent": {"S 3p": 78, "Tl 6s": 21, "the rest": 2}, "shares_of_the_lowest_empty_state_percent": {"Tl 6p": 34, "Y 4d": 22, "Pm 5d": 15, "S 3p": 14, "Tl 6s": 1, "the rest": 15}}, "structure": {"cell": {"a": 6.988, "b": 12.102, "c": 7.804, "beta": 107.36}, "sites": [["Tl", "2a", 0, 0, 0], ["Tl", "4g", 0, 0.3347, 0], ["Pm", "2d", 0, 0.5, 0.5], ["Y", "4h", 0, 0.1668, 0.5], ["S", "4i", 0.2265, 0, 0.7008], ["S", "8j", 0.2378, 0.3297, 0.7027]], "relaxed_in": "r²SCAN+rVV10", "starting_structure": "a calculated one from the Alexandria database"}, "ground_state": {"method": "r²SCAN+rVV10", "program": "our DFT code", "energy_above_hull_meV_per_atom": 2, "magnetic_order_without_4f_moments": "none"}, "notes_on_the_results": {"notes": ["Part of Tl 6p lies far down, among the s bands, which pull its lower mark down to −12.4 eV, and can pull its centre too, which comes out at −4.94 eV, so neither is given as a value.", "Part of Pm 5d lies far down, among the s bands, which pull its lower mark down to −11.9 eV, and can pull its centre too, which comes out at −3.82 eV, so neither is given as a value.", "Part of Y 4d lies far down, among the s bands, which pull its lower mark down to −12.1 eV, and can pull its centre too, which comes out at −3.82 eV, so neither is given as a value.", "The remaining notes are on the crystal's structure and ground state.", "The ground state's band edges weren't searched for again with spin–orbit coupling, so its gap with that may be too wide."]}, "run_times": {"this_property": ["Our DFT code, r²SCAN+rVV10 single point with density of states (12 atoms, 100 k-points, 800-point k-mesh for the density of states): 53 s on 16 vCPUs (Intel Xeon)."]}}